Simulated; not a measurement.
{"formula": "LaRuGe3", "space_group": "I4mm", "property": "plasma frequency and Fermi velocity", "method": {"name": "r²SCAN", "program": "The DFT code and BoltzTraP2 26.3.1", "known_error": "In our tests on 28 metals, its plasma frequencies missed the measured ones by 13% in the median and were mostly too high, most of all in the magnets Fe and FeSn, at 1.7 and 2.6 times the measured."}, "notes": ["BoltzTraP2 interpolated the bands from 180 irreducible k-points. The sums over the Fermi surface are at 300 K, without spin–orbit coupling. The plasma frequency is Drude's, unscreened. All electrons are taken to have one mean free path λ, which isn't calculated. Correlations that make electrons heavier are left out."], "caution": "The crystal's structure or ground state is in some doubt; see the notes after the results.", "structure": {"cell": {"a": 4.431, "c": 10.153}, "sites": [["La", "2a", 0, 0, 0], ["Ru", "2a", 0, 0, 0.3395], ["Ge", "2a", 0, 0, 0.5731], ["Ge", "4b", 0, 0.5, 0.2393]], "relaxed_in": "r²SCAN", "starting_structure": "a calculated one from the Materials Project"}, "values": {"plasma_frequency_eV": 4.0, "rms_fermi_velocity_1e5_m_per_s": 5.58, "resistivity_times_mean_free_path_1e-16_ohm_m2": 18.4, "lowest_plasma_frequency_eV": 3.48, "highest_plasma_frequency_eV": 4.86, "resistivity_times_mean_free_path_along_best_axis_1e-16_ohm_m2": 12.7, "resistivity_times_mean_free_path_along_worst_axis_1e-16_ohm_m2": 23.6}, "ground_state": {"method": "r²SCAN", "program": "dft", "energy_above_hull_meV_per_atom": 0, "magnetic_order": "none"}, "notes_on_the_results": {"notes": ["The plasma frequency is 3.48 eV in the ab plane and 4.86 along c, with a root mean square of 4.00.", "The resistivity times λ is 23.6 × 10⁻¹⁶ Ω m² in the ab plane and 12.7 along c, with a harmonic mean of 18.4.", "The remaining notes are on the crystal's structure and ground state.", "Learned potentials relaxed some other structures of this formula and put them higher, and DFT didn't calculate them, so one may still be lower."]}, "run_times": {"this_property": ["r²SCAN single point with band energies, 3 runs (5 atoms, 512 k-points): from 14 s (bands at 180 k-points) to 51 s (bands at 320 k-points) on 4 vCPUs, summing to 90 s.", "BoltzTraP2, band interpolation and Boltzmann transport, 2 runs (5 atoms): 4 s (3 bands, 89 irreducible k-points) and 4 s (4 bands, 180 irreducible k-points) on 4 vCPUs (Intel Xeon).", "Together these used 6.5 vCPU-minutes."]}}